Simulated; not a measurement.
{"formula": "La2MoO6", "space_group": "I4_1/acd", "property": "doping limits", "method": {"name": "r²SCAN supercells of the charged native defects, at one k-point, corrected for their size, and set against HSE06's band edges", "program": "VASP 6.6.1, with our DFT code for the band edges and the permittivity, and pydefect 0.10.1 for the correction", "known_error": "Where two crystals' limits differed by 0.75 eV or more, the one with the lower value had reached the higher measured carrier density in 26 of 26 p-type pairs, mostly against three oxides, and 36 of 47 n-type ones, and in wide gaps the limits can be too hopeful by 0.7 eV or more."}, "notes": ["The limits are from vacancies of La, Mo and O; the vacancy of a whole MoO₄ ion; interstitial La, Mo and O; the antisites O on La, O on Mo, La on O, Mo on O, Mo on La and La on Mo. Net charges are in brackets, with any spin. With its electrons paired, each is taken at its usual charges, or, if it has none, at growing charges of both signs, up to one that is too great for it, and beyond 4 only as far as its ions' full charges lead. Unpaired electrons are tried where one of those states has a level for them. A listed state needn't be the defect's stable one anywhere in the gap, and at a high charge may include carriers that the host traps beside it. No molecular ion was calculated as an interstitial. The supercell has 144 atoms, and its images lie 11.6 Å apart. There, at one mean-value k-point, away from Γ, VASP relaxed 93 defect structures with PBEsol, and then, with r²SCAN, each defect's best at each charge that it held. A relaxation stops, often at its first step in the second functional, once it is predicted to gain under 4 meV more in the first or 8 meV in the second, and that gain is counted. One that runs out of steps may have up to 50 meV left. The size correction (after Kumagai and Oba) uses a static permittivity of 13.6 to 15.5 by axis.", "A limit is the Fermi level at which the first of these native defects costs nothing, and says nothing of whether a dopant dissolves or is shallow.", "Aligned by the mean electrostatic potential, HSE06's valence-band top lies 0.62 eV below r²SCAN's, and its conduction-band bottom 0.33 eV above r²SCAN's, whose gap is 3.05 eV with the supercell's settings. HSE06 can make a gap this wide too narrow, and both limits too hopeful. In our tests the limits were up to 0.7 eV too hopeful in main-group oxides and nitrides, and the gaps fell shortest in salts, while those of titanates and a tantalate were about right. The chemical potentials are bounded by the crystal's competing phases, calculated in our DFT code with r²SCAN at 0 K, and by O₂ at 1000 K and 1 bar, with free energies from CODATA and the NIST-JANAF tables. Any lower form of its own formula is ignored.", "The remaining notes are on the crystal's structure and ground state.", "In a wide-gap oxide of Ti, V, Nb, Ta, Mo or W, the gap in r²SCAN is typically 0 to 15% below the measured edge of absorption, by our tests."], "caution": "Some of these results are doubtful; see the notes after them.", "structure": {"origin_choice": 2, "cell": {"a": 5.8, "c": 32.116}, "sites": [["La", "16d", 0, 0.25, 0.0385], ["Mo", "8a", 0, 0.25, 0.375], ["O", "16e", 0.2439, 0, 0.25], ["O", "32g", 0.1667, 0.0816, 0.8398]], "relaxed_in": "r²SCAN", "starting_structure": "a calculated one from the Materials Project"}, "values": {"host_band_gap_eV": 4.0, "p_type_limit_above_valence_band_eV": 1.16, "n_type_limit_below_conduction_band_eV": 0.17, "growth_for_these_limits": "the best for each doping", "are_only_lower_bounds": true}, "ground_state": {"method": "r²SCAN", "program": "our DFT code", "energy_above_hull_meV_per_atom": 0, "magnetic_order": "none"}, "notes_on_the_results": {"notes": ["p-type limit: 1.16 eV, counted from the valence-band top into the gap. With the Fermi level there, the O vacancy (2+) and the MoO₄ vacancy (2+) cost nothing. This is in the growth that favours p-type doping most, with chemical potentials, counted from the elements at 0 K, of −8.13 eV for La, −5.76 eV for Mo and −1.10 eV for O, in equilibrium with O₂ gas at 1000 K and 1 bar.", "In that growth, with the Fermi level at the valence-band top, the formation energies, in the order in which the donors would pin it, are −2.32 eV for the O vacancy (2+), −2.32 eV for the MoO₄ vacancy (2+), −3.38 eV for Mo on La (3+), −5.37 eV for interstitial Mo (6+), −3.54 eV for interstitial Mo (5+, spin 1/2), −5.59 eV for Mo on O (8+), −4.80 eV for Mo on O (7+, spin 1/2), −0.94 eV for Mo on La (2+, spin 1/2), −2.62 eV for Mo on O (6+), −0.80 eV for interstitial La (3+), −1.00 eV for La on O (5+), −0.97 eV for Mo on O (5+, spin 1/2), 0.85 eV for La on O (4+, spin 1/2), 1.37 eV for Mo on O (4+, spin 1), 1.73 eV for interstitial La (2+, spin 1/2), 2.74 eV for La on O (3+), 4.01 eV for Mo on O (3+, spin 3/2), 5.59 eV for O on Mo (3+, spin 1/2), 6.02 eV for O on Mo (2+, spin 1), 6.79 eV for Mo on O (2+), 5.16 eV for O on La (+, spin 1), 6.73 eV for O on Mo (+, spin 1/2) and 9.86 eV for Mo on O (+, spin 1/2). Around the O vacancy (2+), its 4 nearest La (at first 2.37 to 2.42 Å away) move about 0.2 Å outwards.", "n-type limit: 0.17 eV, counted from the conduction-band bottom into the gap. With the Fermi level there, La on Mo (3−) costs nothing. By HSE06's edges that is too near the edge to tell whether n-type doping is hindered. This is in the growth that favours n-type doping most, with chemical potentials, counted from the elements at 0 K, of −5.41 eV for La, −0.59 eV for Mo and −2.87 eV for O, in equilibrium with solid MoO₂ from the Materials Project and solid LaMo₅O₈ from the Materials Project.", "In that growth, with the Fermi level at the conduction-band bottom, the formation energies, in the order in which the acceptors would pin it, are −0.52 eV for La on Mo (3−), 0.31 eV for interstitial O (2−), 2.06 eV for the Mo vacancy (6−), 1.13 eV for the La vacancy (3−), 3.97 eV for the Mo vacancy (5−, spin 1/2), 5.86 eV for O on Mo (6−), 2.09 eV for La on Mo (2−, spin 1/2), 6.64 eV for O on Mo (5−, spin 1/2), 4.92 eV for O on La (3−), 3.60 eV for the La vacancy (2−, spin 1/2), 7.59 eV for O on Mo (4−), 2.69 eV for interstitial O (−, spin 1/2), 8.63 eV for O on Mo (3−, spin 1/2), 6.43 eV for O on La (2−, spin 1/2), 11.02 eV for O on Mo (2−, spin 1), 8.24 eV for O on La (−) and 13.36 eV for O on Mo (−, spin 1/2). La on Mo (3−) has 8 O at 2.35 to 2.69 Å, where Mo had 4 O at 1.78 Å.", "O on La (3+), O on La (2+) and O on Mo (4+) are left out, since each doesn't hold that charge here, and takes electrons from the valence band or from distant atoms. La on O (+), O on La (5−), O on La (4−), O on Mo (8−), O on Mo (7−), La on O (−), Mo on O (2−) and Mo on O (−) are left out, since each doesn't hold that charge here, and gives electrons to the conduction band or to distant atoms. Interstitial O (3−) is left out, since it gave no energy, so a limit may in truth lie deeper in the gap. Whether a defect holds a charge was tested only in PBEsol or r²SCAN, so a state that is left out might be held with the Fermi level between r²SCAN's band edge and HSE06's. The n-type limit lies beyond r²SCAN's own band edge, so such a state could pin the Fermi level sooner. One of the runs for each of O on La (+, spin 1), O on La (5−) and O on Mo (6−) gave no usable energy, so a cheaper form may have been missed.", "A self-trapped electron in the perfect crystal, which isn't counted here, costs nothing with the Fermi level 0.80 eV below the conduction-band bottom, so by this method it pins the Fermi level there first."]}, "run_times": {"this_property": ["Our DFT code, r²SCAN single point (36 atoms, 25 k-points): 23 s on 4 vCPUs (AMD EPYC).", "Our DFT code, HSE06 single point with band energies (36 atoms, 25 k-points, bands at 3 k-points): 5.9 min on 16 vCPUs (AMD EPYC).", "Our DFT code, r²SCAN single point with band energies (36 atoms, 49 k-points, bands at 4 k-points): 15 s on 16 vCPUs (AMD EPYC).", "Our DFT code, r²SCAN DFPT Γ-point phonons, permittivity and Born charges with their ground state (36 atoms, 25 k-points, further k-points of its own for the field's response): 2.3 min on 16 vCPUs (AMD EPYC).", "pydefect, finite-size charge corrections, 136 runs: 2 to 4 s each on 4 vCPUs, summing to 6.1 min.", "Its runs, timed or not, include those on the perfect crystal, and any on an element, but not those behind its hull of competing phases."]}}